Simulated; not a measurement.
{"formula": "TaWNi6", "space_group": "Pmm2", "property": "relaxed structure and formation energy", "method": {"name": "r²SCAN", "program": "dft", "known_error": "On alloys and other crystals with few anions or none in our tests, it missed measured formation enthalpies by 0.05 eV per atom and volumes by 1.5% on average. Its competing phases and elements may have used one too. Put on one zero, their energies agreed within 0.13 meV per atom in nine of ten, but about one magnetic run in fifty ended in another state."}, "notes": ["A learned potential took the relaxation's first steps, and DFT finished it. No distortion of lower symmetry was looked for, except any that an order of spins or orbitals brings, so the crystal may be unstable against one.", "The values with spin–orbit coupling rest on a further run, with no atom moved. All the others leave it out.", "The hull is built from a list of measured and predicted phases of these elements, in the same method. Most of those were relaxed by a learned potential and then loosely by DFT, which in a few left the potential's cell as it was.", "In our tests the cohesive energies of 22 transition metals missed by 0.4 eV per atom on average, and a compound carries its elements' errors in proportion.", "The states at the Fermi level are averaged over about 0.1 eV.", "A label such as Ni1 counts that element's sites, in the structure's order.", "The formation energy is relative to bcc Ta, bcc W and ferromagnetic fcc Ni.", "Our list of phases has no other structure of this formula, so none was compared."], "values": {"formation_energy_eV_per_atom": -0.206, "energy_above_hull_meV_per_atom": 0, "cohesive_energy_eV_per_atom": 5.69, "band_gap_eV": 0.0, "states_at_fermi_level_per_eV_per_atom": 0.56, "unenhanced_sommerfeld_coefficient_mJ_per_K2_per_mol_of_atoms": 1.32, "density_g_per_cm3": 12.64, "volume_Å3_per_atom": 11.77, "magnetic_order": "none", "formation_energy_with_spin_orbit_eV_per_atom": -0.206, "band_gap_with_spin_orbit_eV": 0.0, "states_at_fermi_level_with_spin_orbit_per_eV_per_atom": 0.54, "dimensions_of_bonding": 3, "is_polar": true, "nearest_neighbours_Å": {"Ni–Ni": 2.45, "Ta–Ni": 2.51, "W–Ni": 2.51}, "neighbours": {"Ta": "12 Ni at 2.51 to 2.60 Å [anticuboctahedron]", "W": "12 Ni at 2.51 to 2.58 Å [anticuboctahedron]", "Ni1": "2 Ta at 2.51 Å, 8 Ni (2 at 2.52 and 6 at 2.57 Å) and 2 W at 2.53 Å [anticuboctahedron]", "Ni2": "8 Ni (2 at 2.48, 4 at 2.57 and 2 at 2.65 Å), 2 W at 2.51 Å and 2 Ta at 2.57 Å [anticuboctahedron]", "Ni3": "8 Ni at 2.45 to 2.57 Å, 2 Ta at 2.54 and 2.60 Å and 2 W at 2.58 Å [anticuboctahedron]", "Ni4": "8 Ni at 2.47 to 2.65 Å, 2 W at 2.52 and 2.57 Å and 2 Ta at 2.60 Å [anticuboctahedron]"}, "shortest_distances_of_other_pairs_Å": {"Ta–W": 3.54}, "lowest_mixture_of_other_formulas": [{"formula": "TaNi3", "space_group": "I4/mmm", "share_of_atoms": 0.5, "formation_energy_eV_per_atom": -0.341, "structure_is_from": "the Materials Project"}, {"formula": "WNi3", "space_group": "Pmmn", "share_of_atoms": 0.5, "formation_energy_eV_per_atom": -0.068, "structure_is_by_analogy": true}], "energy_above_that_mixture_meV_per_atom": -2}, "structure": {"cell": {"a": 4.212, "b": 5.02, "c": 4.454}, "sites": [["Ta", "1a", 0, 0, 0], ["W", "1d", 0.5, 0.5, 0.3034], ["Ni", "1b", 0, 0.5, 0.987], ["Ni", "1c", 0.5, 0, 0.3304], ["Ni", "2g", 0, 0.2556, 0.4929], ["Ni", "2h", 0.5, 0.2535, 0.8096]], "relaxed_in": "r²SCAN", "before_relaxation": {"source": "a calculated one, made by putting other elements into a structure from the Materials Project or the Crystallography Open Database and relaxing it with the learned potential PET-OMat", "space_group": "Pmm2", "cell": {"a": 4.234, "b": 5.062, "c": 4.496}, "sites": [["Ta", "1a", 0, 0, 0], ["W", "1d", 0.5, 0.5, 0.3008], ["Ni", "1b", 0, 0.5, 0.9864], ["Ni", "1c", 0.5, 0, 0.328], ["Ni", "2g", 0, 0.2553, 0.4916], ["Ni", "2h", 0.5, 0.2538, 0.8083]]}}, "notes_on_the_results": {"notes": ["The relaxed crystal is itself among the listed phases, one built by analogy with a form of TaMoNi₆.", "No lower state came from starting with parallel spins."]}, "run_times": {"relaxation_and_ground_state": ["The learned potential PET-OMat, first guess at the structure, which DFT may not use (8 atoms): 6 s on 4 vCPUs (AMD EPYC).", "r²SCAN single point, 5 runs (8 atoms): from 14 s (336 k-points, light settings) to 36 s (896 k-points) on 4 vCPUs (AMD EPYC), summing to 2.0 min.", "r²SCAN relaxation, 2 runs (8 atoms): 12 s (420 k-points, 5 steps) and 18 s (896 k-points, 4 steps) on 16 vCPUs (AMD EPYC).", "r²SCAN single point with band energies (8 atoms, 490 k-points, bands at 380 k-points): 16 s on 16 vCPUs (AMD EPYC).", "r²SCAN single point with density of states (8 atoms, 216 k-points, 1,728-point k-mesh for the density of states): 37 s on 4 vCPUs (AMD EPYC).", "r²SCAN+SOC single point with density of states (8 atoms, 216 k-points, 1,728-point k-mesh for the density of states): 46 s on 16 vCPUs (AMD EPYC).", "Together these used 35 vCPU-minutes."]}}